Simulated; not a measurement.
{"film": "amorphous InGaZnO₄ of low density (5.24 g/cm³)", "defect": "one H in an oxygen vacancy", "method": "Plane-wave PAW DFT in VASP 6.6.1, with the potentials In_d, Ga_d_GW, Zn, O and H, at 450 eV, in a periodic amorphous cell of about 72 metal atoms, made self-consistent at the one k-point (¼, ¼, ¼). Each run begins with a rough one in PBEsol, which in a charged cell gives a BRMIX warning, as it starts from neutral atoms. Every run is a single point at a structure that r²SCAN relaxed in our DFT code, in a cell that a learned potential had quenched. A defect's structure is a minimum from a search about one site. It needn't be the lowest there, nor its charge the stable one. The cell has one defect for about 100 O, and a uniform background cancels any charge. Its O are matched to the perfect film's by the least movement, which also names any vacant site, and a distance from the defect is from the nearest of that site and its H. r²SCAN and LAK are meta-GGAs, and HSE06 is a screened hybrid. A hyperfine coupling, as ESR or ENDOR sees it, is between the cell's one unpaired electron and a nucleus, with the atoms at rest, scalar relativity and no spin–orbit coupling. It has an isotropic (Fermi contact) part and a dipolar one, and its principal values include both. The core's polarisation is included for O, and left out for the metals. The nuclear g-factors are 5.586 for ¹H, −0.758 for ¹⁷O, 1.231 for ¹¹⁵In, 1.344 for ⁶⁹Ga and 0.350 for ⁶⁷Zn, from PySCF's table. An atom's spin is that within its own sphere, so the atoms' spins add up to less than one, and H's small sphere holds only about 37% of a neutral H atom's. The spread is the share of the atoms over which the spin lies, by the participation ratio of their spins' sizes. The pattern's standard deviation is that in field of all the ESR lines together, resolved splittings included, from the couplings of all the cell's In, Ga and H, taken as those isotopes, over all directions, at a g of 2 and in a much greater field. It isn't one line's width, and where one nucleus gives most of it, ESR may see separate lines. In, Ga and Zn count as bonded to O within 2.65, 2.35 and 2.5 Å, and to H within 2.45, 2.2 and 2.25, and H to O within 1.3.", "film's_making": "The film is modelled by 8 cubic, periodic and stoichiometric cells of 168 atoms, with no surface and no hydrogen of their own. A learned potential cooled each from a melt, at 10 K/ps from 1,900 to 700 K, in a swollen box that it then released, which left it less dense, with wider voids. r²SCAN relaxed the cells to zero pressure, though a cube keeps a shear stress of about 1 GPa, and aged them: it put a vacancy (neutral, and +2) or a proton at each O, or a hydride beside each metal atom, relaxed, undid that and relaxed again, and kept any form that was over 0.04 eV lower with no O–O or metal–metal bond. A wider search can still find lower ones. A sputtered or ALD film isn't made so, and its structure may differ.", "known_errors": "Such a form is almost never the stable one, and many sites have none. Of about 2,100, 99% lay over the mean of the two neighbouring charges in HSE06, and a neutral H atom by 1.7 to 3.2 eV. In eight small radicals in r²SCAN, each element's largest principal values were on average within 3% of those of PySCF with all electrons. In another, whose spin lies in a p orbital of O, r²SCAN's isotropic part there was 50% too large, and HSE06's 4%. At a Zn with spin in its d shell, the core's term that is left out can exceed the isotropic coupling. In six defects' cells in r²SCAN, four k-points moved the largest isotropic coupling by at most 3%, though in three the gap closed, so a larger cell, which wasn't tried, might not hold the electron so. LAK's and HSE06's values are at r²SCAN's structure, and would differ at their own. No second code has repeated a film.", "lab_check": "Against the largest principal values at ten nuclei, of interstitial Zn in ZnSe, H in CaF₂, muonium in MgO and the radicals ZnH, GaO and InO, HSE06's median miss was 5%, with eight within 30%, which passes our bars of 15% and three quarters. r²SCAN's was 5%, and LAK's 6%. But the only Ga and In among them, in GaO and InO, were 46 and 68% too small in HSE06, 30 and 44% in r²SCAN, and 10 and 12% in LAK. We found no measured coupling of a vacancy, or in a film.", "series": "Hyperfine couplings: single H atoms in oxygen vacancies in amorphous InGaZnO₄ of low density (5.24 g/cm³)", "cell": {"name": "cell 2, site 117", "atoms_with_no_defect": "In24 Ga24 Zn24 O96", "side_Å": 13.11, "film's_density_g/cm³": 5.24}, "charge": "0", "hydrogen_is": "H on metal", "metals_about_the_vacant_site_in_the_perfect_film": "In2Zn2", "atoms_within_4_Å_of_the_defect_or_described_below,_by_their_numbers_in_this_cell,_xyz_in_Å": "the vacant site: -0.47 -0.22 0.00; H 167: 0.00 0.00 0.00; In 7: -0.03 1.41 1.08; Zn 65: 1.44 -0.87 -0.83; Zn 54: -2.06 -0.82 -1.43; In 4: -0.81 -1.89 1.44; O 156: 1.31 -1.92 0.74; O 104: -1.88 -2.37 -0.30; O 74: 0.91 -0.07 -2.49; O 72: -2.12 0.45 1.98; Ga 40: -2.80 1.02 0.34; O 106: -1.58 2.41 0.10; O 128: -1.81 0.71 -2.61; O 116: 1.62 2.55 0.69; Ga 27: -0.13 1.38 -2.99; O 147: 0.03 -1.21 3.18; O 134: 3.33 -0.08 -0.70; O 143: 0.36 1.91 3.00; O 75: 2.84 0.09 2.29; Ga 47: 1.84 -1.44 2.87; O 85: -2.57 -2.31 2.60; O 135: -0.38 -3.98 1.35; In 17: -1.36 1.23 3.93; In 21: -1.18 -4.41 -0.75; O 131: -4.56 1.29 0.07", "about_this_form": ["This form is a separate and much higher structure, and not the next lower charge's form with one electron fewer.", "In r²SCAN this form's highest filled level lies over the conduction edge or within 0.3 eV of it, so in a larger cell the band may take its electrons."], "electrons": "one more than O²⁻, OH⁻, H⁻ and H₂ need", "spin's_spread": {"r²SCAN": 0.044, "LAK": 0.042, "HSE06": 0.039}, "atom_with_the_most_spin_in_its_sphere": {"r²SCAN": "Ga 40", "LAK": "Ga 40", "HSE06": "Ga 40"}, "nuclei,_which_are_any_H_and_the_atoms_with_the_most_spin_or_contact_density": [{"nucleus": "¹H of atom 167", "neighbours_(and_how_many_O_each_metal_has)": "In at 1.78 Å (4 O), Zn at 1.88 Å (4 O); nearest O at 2.44 and 2.65 Å", "spin_in_s,_p_and_d": {"r²SCAN": "0.006 0.000 0.000", "LAK": "0.005 0.000 0.000", "HSE06": "0.005 0.000 0.000"}, "isotropic_coupling_MHz": {"r²SCAN": 23.6, "LAK": 20.7, "HSE06": 18.9}, "principal_values_MHz": {"r²SCAN": [20.6, 21.4, 28.7], "LAK": [17.5, 18.3, 26.2], "HSE06": [15.5, 16.3, 25.1]}}, {"nucleus": "⁶⁹Ga of atom 40", "neighbours": "O at 1.80, 1.86 and 1.87 Å; nearest metal Zn at 2.66 Å", "from_the_defect_Å": 2.66, "in_the_perfect_film": "O at 1.84, 1.84, 1.88 and 1.88 Å; nearest metal In at 2.98 Å", "moved_from_there_Å": 1.74, "spin_in_s,_p_and_d": {"r²SCAN": "0.077 0.091 0.016", "LAK": "0.082 0.096 0.015", "HSE06": "0.084 0.100 0.018"}, "isotropic_coupling_MHz": {"r²SCAN": 1487, "LAK": 1573, "HSE06": 1593}, "principal_values_MHz": {"r²SCAN": [1421, 1427, 1614], "LAK": [1500, 1505, 1713], "HSE06": [1521, 1526, 1732]}}, {"nucleus": "⁶⁷Zn of atom 54", "neighbours": "O at 1.92, 1.92 and 1.96 Å; nearest metal Ga at 2.66 Å", "from_the_defect_Å": 2.22, "in_the_perfect_film": "O at 1.94, 1.99, 1.99 and 2.02 Å; nearest metal Ga at 2.80 Å", "moved_from_there_Å": 0.41, "spin_in_s,_p_and_d": {"r²SCAN": "0.035 0.039 0.035", "LAK": "0.035 0.041 0.032", "HSE06": "0.039 0.042 0.032"}, "isotropic_coupling_MHz": {"r²SCAN": 157, "LAK": 150, "HSE06": 167}, "principal_values_MHz": {"r²SCAN": [143, 155, 174], "LAK": [135, 147, 168], "HSE06": [152, 164, 185]}}, {"nucleus": "¹⁷O of atom 131", "neighbours_(and_how_many_O_each_metal_has)": "Ga at 1.80 Å (3 O), Ga at 1.91 Å (4 O), Zn at 1.96 Å (4 O)", "from_the_defect_Å": 4.36, "in_the_perfect_film": "Ga at 1.84 Å (4 O), Ga at 1.86 Å (4 O), Zn at 1.98 Å (4 O)", "moved_from_there_Å": 0.35, "spin_in_s,_p_and_d": {"r²SCAN": "0.006 0.070 0.000", "LAK": "0.006 0.075 0.000", "HSE06": "0.006 0.069 0.000"}, "isotropic_coupling_MHz": {"r²SCAN": -49.9, "LAK": -52.6, "HSE06": -48.2}, "principal_values_MHz": {"r²SCAN": [-35.3, -35.5, -78.9], "LAK": [-38.2, -38.5, -81.0], "HSE06": [-33.6, -33.8, -77.3]}}, {"nucleus": "¹⁷O of atom 128", "neighbours_(and_how_many_O_each_metal_has)": "Ga at 1.85 Å (4 O), Zn at 1.96 Å (3 O), Ga at 1.97 Å (5 O)", "from_the_defect_Å": 3.08, "in_the_perfect_film": "Ga at 1.87 Å (4 O), Ga at 1.94 Å (5 O), Zn at 1.99 Å (4 O)", "moved_from_there_Å": 0.14, "spin_in_s,_p_and_d": {"r²SCAN": "0.008 0.059 0.000", "LAK": "0.008 0.061 0.000", "HSE06": "0.008 0.060 0.000"}, "isotropic_coupling_MHz": {"r²SCAN": -72.8, "LAK": -75.2, "HSE06": -72.3}, "principal_values_MHz": {"r²SCAN": [-61.2, -61.3, -95.9], "LAK": [-64.1, -64.3, -97.2], "HSE06": [-60.3, -60.5, -96.2]}}, {"nucleus": "¹¹⁵In of atom 17", "neighbours": "O at 2.07, 2.08, 2.09, 2.24 and 2.25 Å; nearest metal Zn at 3.13 Å", "from_the_defect_Å": 4.28, "in_the_perfect_film": "O at 2.06, 2.06, 2.11, 2.15 and 2.26 Å; nearest metal Zn at 3.07 Å", "moved_from_there_Å": 0.18, "spin_in_s,_p_and_d": {"r²SCAN": "0.006 0.004 0.001", "LAK": "0.005 0.004 0.001", "HSE06": "0.005 0.004 0.001"}, "isotropic_coupling_MHz": {"r²SCAN": 182, "LAK": 148, "HSE06": 151}, "principal_values_MHz": {"r²SCAN": [177, 178, 192], "LAK": [143, 143, 158], "HSE06": [145, 146, 161]}}, {"nucleus": "¹¹⁵In of atom 21", "neighbours": "O at 2.08, 2.08, 2.09, 2.20 and 2.28 Å; nearest metal Zn at 3.09 Å", "from_the_defect_Å": 4.31, "in_the_perfect_film": "O at 2.09, 2.10, 2.12, 2.15 and 2.25 Å; nearest metal Zn at 3.02 Å", "moved_from_there_Å": 0.16, "spin_in_s,_p_and_d": {"r²SCAN": "0.005 0.003 0.001", "LAK": "0.004 0.003 0.001", "HSE06": "0.004 0.003 0.001"}, "isotropic_coupling_MHz": {"r²SCAN": 146, "LAK": 116, "HSE06": 108}, "principal_values_MHz": {"r²SCAN": [141, 142, 154], "LAK": [111, 112, 124], "HSE06": [104, 104, 117]}}], "ESR_pattern's_standard_deviation_mT": {"whole": {"r²SCAN": 64.9, "LAK": 66.2, "HSE06": 66.8}, "without_the_nucleus_that_adds_most": {"r²SCAN": 26.0, "LAK": 20.5, "HSE06": 20.0}}, "run_times": ["r²SCAN single point with spin, and hyperfine couplings, in VASP (168 atoms): 2,205 s on 16 vCPUs (AMD EPYC).", "LAK single point with spin, and hyperfine couplings, in VASP (168 atoms): 2,838 s on 16 vCPUs (AMD EPYC).", "HSE06 single point with spin, and hyperfine couplings, in VASP (168 atoms): 2,790 s on 32 vCPUs (AMD EPYC)."]}